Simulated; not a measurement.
{"formula": "MgSiAsP", "space_group": "Cc", "property": "Bader charges", "method": {"name": "r²SCAN, with Bader's analysis of the density", "program": "our DFT code", "known_error": "In our tests on over 100 crystals, our DFT code's and VASP's mean charges of an element differed by 0.01 e in the median, and by about 0.3 e at most, in perchlorates, where our DFT code's match a calculation with all the electrons."}, "notes": ["A Bader charge is not an oxidation state: in a salt it's usually smaller, and in an alloy it also counts how the atoms share the space.", "Our own script averages the atoms' charges, and gives any maximum of the density on a bond between two like atoms of a non-metal or metalloid to those atoms.", "The remaining notes are on the crystal's structure and ground state.", "The gap in r²SCAN is typically 20 to 30% too narrow, by our tests."], "structure": {"cell": {"a": 8.232, "b": 8.231, "c": 6.595, "beta": 127.79}, "sites": [["Mg", "4a", 0, 0.1316, 0], ["Si", "4a", 0.0119, 0.3803, 0.4997], ["As", "4a", 0.152, 0.1431, 0.7497], ["P", "4a", 0.1127, 0.3967, 0.2502]], "relaxed_in": "r²SCAN", "starting_structure": "a calculated one from the Open Quantum Materials Database"}, "values": {"mean_charges_e": {"Mg": 1.61, "Si": 1.78, "As": -1.53, "P": -1.87}, "mean_basin_volumes_Å3": {"Mg": 7.0, "Si": 10.9, "As": 35.8, "P": 34.6}}, "ground_state": {"method": "r²SCAN", "program": "our DFT code", "energy_above_hull_meV_per_atom": 2, "magnetic_order": "none"}, "run_times": {"this_property": ["Our DFT code, r²SCAN single point with Bader charges (8 atoms, 245 k-points): 11 s on 4 vCPUs (AMD EPYC)."]}}